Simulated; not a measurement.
{"formula": "BaSO3", "space_group": "Pm", "property": "Bader charges", "method": {"name": "r²SCAN, with Bader's analysis of the density", "program": "our DFT code", "known_error": "In our tests on over 100 crystals, our DFT code's and VASP's mean charges of an element differed by 0.01 e in the median, and by about 0.3 e at most, in perchlorates, where our DFT code's match a calculation with all the electrons."}, "notes": ["A Bader charge is not an oxidation state: in a salt it's usually smaller, and in an alloy it also counts how the atoms share the space.", "Our own script averages the atoms' charges, and gives any maximum of the density on a bond between two like atoms of a non-metal or metalloid to those atoms.", "The remaining notes are on the crystal's structure and ground state.", "The gap in r²SCAN is typically 20 to 30% too narrow, by our tests."], "caution": "The crystal's structure or ground state is in some doubt; see the notes after the results.", "structure": {"cell": {"a": 4.662, "b": 5.49, "c": 6.842, "beta": 107.72}, "sites": [["Ba", "1a", 0, 0, 0], ["Ba", "1b", 0.3023, 0.5, 0.5545], ["S", "1a", 0.7249, 0, 0.4558], ["S", "1b", 0.5004, 0.5, 0.0907], ["O", "1a", 0.3807, 0, 0.4061], ["O", "1b", 0.1924, 0.5, 0.1302], ["O", "2c", 0.4853, 0.279, 0.9504], ["O", "2c", 0.8289, 0.2204, 0.598]], "relaxed_in": "r²SCAN", "starting_structure": "a calculated one from the Alexandria database"}, "values": {"mean_charges_e": {"Ba": 1.69, "S": 2.58, "O": -1.42}, "mean_basin_volumes_Å3": {"Ba": 24.3, "S": 12.0, "O": 15.7}}, "ground_state": {"method": "r²SCAN", "program": "our DFT code", "energy_above_hull_meV_per_atom": 100, "magnetic_order": "none"}, "notes_on_the_results": {"notes": ["The remaining notes are on the crystal's structure and ground state.", "Another structure of this formula, one from the Materials Project in space group P2_1/m, lies 14 meV per atom below the crystal."]}, "run_times": {"this_property": ["Our DFT code, r²SCAN single point with Bader charges (10 atoms, 240 k-points): 32 s on 4 vCPUs (AMD EPYC)."]}}